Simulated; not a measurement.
{"formula": "CaP", "space_group": "P-62m", "property": "lattice thermal conductivity", "of": {"temperature_K": 300}, "method": {"name": "the phonons' Boltzmann equation with three-phonon, four-phonon and isotope scattering, and wave-like tunnelling between branches, on forces from r²SCAN", "program": "The DFT code, phono3py 4.13 and FourPhonon 1.3, with our own scripts for the force constants", "known_error": "In our test of r²SCAN near 300 K on 44 crystals that are bonded in three dimensions, it lay typically 13% above single crystals' measured values and 50% above polycrystals', and one in ten was off by a factor of 2."}, "notes": ["The conductivity is a mean over directions, for the perfect lattice as it is at 0 K, whether or not that survives to this temperature.", "The force constants were fitted to the forces in 90 randomly displaced supercells, with Born charges found by perturbation theory with r²SCAN.", "The strongest bonds set the cubic forces' share, which says little of a loosely held atom.", "The carriers' medians are weighted by the heat that each mode carries, and that of the free path needn't be the product of the other two. These medians follow whichever modes still carry the heat, so more scattering can raise them.", "Branches are counted from the lowest at each wavevector.", "The phonons' mesh has 891 wavevectors, and a listed mode's share of the heat is that of all its equivalent wavevectors together. The modes nearest Γ also stand for the longer waves that the mesh misses, so their shares, and those of the lowest frequencies, depend on the mesh.", "Tunnelling between branches is in the conductivity, and is left out of the shares of the heat and of the medians.", "The grains' walls are taken to scatter every phonon. The values by axis within one grain have the bulk crystal's tunnelling.", "An element's sites are numbered in the order in which the structure lists them.", "Wavevectors q are in the reciprocal axes of the conventional cell."], "values": {"conductivity_W_per_m_K": 8.6, "conductivity_by_axis_W_per_m_K": {"a": 8.4, "b": 8.4, "c": 9.0}, "isotopically_pure_conductivity_W_per_m_K": 8.7, "conductivity_in_100_nm_grains_W_per_m_K": 5.9, "conductivity_by_axis_within_one_100_nm_grain_W_per_m_K": {"a": 5.7, "b": 5.7, "c": 6.4}, "frequency_below_which_heat_is_carried_in_100_nm_grains_cm-1": {"50%": 118, "90%": 210}, "percent_of_heat_by_the_lowest_three_branches_in_100_nm_grains": 48, "lattice_thermal_diffusivity_mm2_per_s": 5.5, "isochoric_heat_capacity_MJ_per_m3_K": 1.57, "heat_carriers": {"median_free_path_nm": 27, "median_speed_km_per_s": 3.5, "median_lifetime_ps": 7.9, "percent_of_heat_capacity_that_carries_half_the_heat": 2.5}, "frequency_below_which_heat_is_carried_cm-1": {"50%": 98, "90%": 194}, "percent_of_heat_by_frequency_cm-1": {"0 to 25": 4, "25 to 50": 22, "50 to 75": 13, "75 to 100": 14, "100 to 125": 12, "125 to 150": 13, "150 to 175": 8, "175 to 200": 5, "200 to 225": 4, "over 225": 5}, "percent_of_heat_by_branch": {"1": 16, "2": 20, "3": 25, "4": 4, "5": 4, "6": 6, "7 to 36": 26}, "modes_that_carry_the_most_heat": [{"branch": 2, "at": "q = (1/9, 0, 1/11)", "equivalent_wavevectors": 12, "frequency_cm-1": 31, "speed_km_per_s": 3.9, "lifetime_ps": 99, "percent_of_heat": 5.6}, {"branch": 3, "at": "q = (1/9, 0, 0)", "equivalent_wavevectors": 6, "frequency_cm-1": 37, "speed_km_per_s": 6.5, "lifetime_ps": 53, "percent_of_heat": 4.7}, {"branch": 3, "at": "q = (0, 0, 1/11)", "equivalent_wavevectors": 2, "frequency_cm-1": 36, "speed_km_per_s": 6.7, "lifetime_ps": 100, "percent_of_heat": 3.4}, {"branch": 1, "at": "q = (1/9, 0, 0)", "equivalent_wavevectors": 6, "frequency_cm-1": 21, "speed_km_per_s": 3.7, "lifetime_ps": 86, "percent_of_heat": 2.5}, {"branch": 3, "at": "q = (1/9, 0, 1/11)", "equivalent_wavevectors": 12, "frequency_cm-1": 50, "speed_km_per_s": 6.3, "lifetime_ps": 12, "percent_of_heat": 1.7}, {"branch": 3, "at": "q = (1/9, 1/9, 0)", "equivalent_wavevectors": 6, "frequency_cm-1": 63, "speed_km_per_s": 6.4, "lifetime_ps": 19, "percent_of_heat": 1.3}, {"branch": 3, "at": "q = (2/9, 1/9, 1/11)", "equivalent_wavevectors": 24, "frequency_cm-1": 99, "speed_km_per_s": 5.8, "lifetime_ps": 7.2, "percent_of_heat": 1.3}, {"branch": 1, "at": "q = (1/9, 0, 1/11)", "equivalent_wavevectors": 12, "frequency_cm-1": 29, "speed_km_per_s": 3.7, "lifetime_ps": 23, "percent_of_heat": 1.2}], "heat_capacity_weighted_anharmonic_linewidth_percent_of_frequency": 1.1, "cubic_forces_at_classical_thermal_displacements_percent_of_harmonic": 20, "four_phonon_percent_of_heat_carrying_phonons_scattering": 7, "tunnelling_percent_of_conductivity": 4}, "structure": {"cell": {"a": 7.638, "c": 5.724}, "sites": [["Ca", "3f", 0.3083, 0, 0], ["Ca", "3g", 0.6428, 0, 0.5], ["P", "2e", 0, 0, 0.3042], ["P", "4h", "1/3", "2/3", 0.2007]], "relaxed_in": "r²SCAN", "starting_structure": "a calculated one from the Materials Project"}, "ground_state": {"method": "r²SCAN", "program": "dft", "energy_above_hull_meV_per_atom": 0, "magnetic_order": "none"}, "notes_on_the_results": {"notes": ["The conductivity would be 7% higher without four-phonon scattering, and 1% higher in the relaxation-time approximation.", "Our own correction for the longest sound waves, which phono3py's mesh samples poorly, gives 8% of the conductivity.", "Tunnelling isn't calculated again for the mean values without four-phonon scattering, with one isotope of each element and in grains, but is held at 0.37 W/(m K).", "By the fitted force constants, the lowest optical mode at Γ is 148 cm⁻¹, moving the atoms mostly along c, with 100% of its kinetic energy on P (100% on P2); and the lowest mode of the waves that double the cell, at M, is 90 cm⁻¹, moving the atoms mostly along c, with 53% of its kinetic energy on Ca (29% on Ca1 and 24% on Ca2) and 47% on P (30% on P1 and 17% on P2).", "A separate calculation of its harmonic spectrum, by frozen waves, found no imaginary mode at its own wavevectors.", "The remaining notes are on the crystal's structure and ground state.", "At its size, the gap in r²SCAN is typically 20 to 40% too narrow, by our tests, and can be under half the real one."]}, "run_times": {"this_property": ["Drawing of randomly displaced supercells: 2 s on 4 vCPUs (AMD EPYC).", "r²SCAN single point, 92 runs: from 9 s (48 atoms, 6 k-points) to 30 s (60 atoms, 6 k-points) on 16 vCPUs (AMD EPYC), summing to 22 min.", "r²SCAN single point, 2 runs (36 atoms, 2×2×2 k-mesh): 22 to 25 s each on 4 vCPUs (AMD EPYC).", "r²SCAN DFPT permittivity and Born charges with their ground state (12 atoms, 96 k-points, 288-point k-mesh for the density and further k-points of its own for the field's response): 65 s on 16 vCPUs (AMD EPYC).", "phono3py and FourPhonon, phonon Boltzmann transport with three-phonon scattering and randomly sampled four-phonon processes, after a fit of force constants to given forces (12 atoms, 891 three-phonon q-points): 4.0 min on 16 vCPUs (AMD EPYC).", "Together these used 7.3 vCPU-hours."]}}